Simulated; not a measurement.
{"formula": "Sc4Mg3Zn", "space_group": "P4/mmm", "property": "relaxed structure and formation energy", "method": {"name": "r²SCAN", "program": "dft", "known_error": "On alloys and other crystals with few anions or none in our tests, it missed measured formation enthalpies by 0.05 eV per atom and volumes by 1.5% on average. Its competing phases and elements may have used one too. Put on one zero, their energies agreed within 0.13 meV per atom in nine of ten, but about one magnetic run in fifty ended in another state."}, "notes": ["The hull is built from a list of measured and predicted phases of these elements, in the same method. Most of those were relaxed by a learned potential and then loosely by DFT, which in a few left the potential's cell as it was.", "In our tests the cohesive energies of 22 transition metals missed by 0.4 eV per atom on average, and a compound carries its elements' errors in proportion.", "The states at the Fermi level are averaged over about 0.1 eV.", "A label such as Sc1 counts that element's sites, in the structure's order.", "Our list of phases has no other structure of this formula, so none was compared."], "caution": "Some of these results are doubtful; see the notes after them.", "structure": {"cell": {"a": 3.468, "c": 14.659}, "sites": [["Sc", "2g", 0, 0, 0.1306], ["Sc", "2g", 0, 0, 0.3925], ["Mg", "1c", 0.5, 0.5, 0], ["Mg", "2h", 0.5, 0.5, 0.2597], ["Zn", "1d", 0.5, 0.5, 0.5]], "relaxed_in": "r²SCAN", "before_relaxation": {"source": "a calculated one from the Alexandria database", "space_group": "P4/mmm", "cell": {"a": 3.399, "c": 15.332}, "sites": [["Sc", "2g", 0, 0, 0.13], ["Sc", "2g", 0, 0, 0.3944], ["Mg", "1c", 0.5, 0.5, 0], ["Mg", "2h", 0.5, 0.5, 0.2604], ["Zn", "1d", 0.5, 0.5, 0.5]]}}, "values": {"formation_energy_eV_per_atom": -0.123, "energy_above_hull_meV_per_atom": 10, "cohesive_energy_eV_per_atom": 2.96, "band_gap_eV": 0.0, "states_at_fermi_level_per_eV_per_atom": 0.83, "unenhanced_sommerfeld_coefficient_mJ_per_K2_per_mol_of_atoms": 1.95, "density_g_per_cm3": 3.0, "volume_Å3_per_atom": 22.03, "magnetic_order": "antiferromagnetic", "kind_of_order_is_decided_in_this_method": false, "net_moment_μB_per_formula_unit": 0.0, "dimensions_of_bonding": 3, "is_polar": false, "nearest_neighbours_Å": {"Sc–Zn": 2.91, "Sc–Mg": 3.1}, "neighbours": {"Sc1": "8 Mg (4 at 3.10 and 4 at 3.11 Å) and 4 Sc at 3.47 Å", "Sc2": "4 Zn at 2.91 Å, 4 Mg at 3.13 Å and 5 Sc (1 at 3.15 and 4 at 3.47 Å)", "Mg1": "8 Sc at 3.11 Å and 4 Mg at 3.47 Å", "Mg2": "8 Sc (4 at 3.10 and 4 at 3.13 Å), 4 Mg at 3.47 Å and 1 Zn at 3.52 Å", "Zn": "8 Sc at 2.91 Å, 4 Zn at 3.47 Å and 2 Mg at 3.52 Å"}, "lowest_mixture_of_other_formulas": [{"formula": "ScMg", "space_group": "Pm-3m", "share_of_atoms": 0.375, "formation_energy_eV_per_atom": -0.039, "structure_is_from": "the Materials Project"}, {"formula": "Sc2Zn", "space_group": "Pnma", "share_of_atoms": 0.375, "formation_energy_eV_per_atom": -0.295, "structure_is_from": "OQMD"}, {"formula": "ScMg3", "space_group": "P6_3/mmc", "share_of_atoms": 0.25, "formation_energy_eV_per_atom": -0.033, "structure_is_from": "the Materials Project"}], "energy_above_that_mixture_meV_per_atom": 10}, "notes_on_the_results": {"notes": ["DFT reaches this structure both by itself and after a learned potential has taken the relaxation's first steps. No distortion of lower symmetry was looked for, except any that an order of spins or orbitals brings, so the crystal may be unstable against one.", "The formation energy is relative to hcp Sc (ferromagnetic in r²SCAN, unlike the real metal; the moments lower it by about 40 meV per atom), hcp Mg and hcp Zn.", "The relaxed crystal is itself among the listed phases, one from Alexandria.", "The magnetic order is undecided, since the lowest states are too close to rank with confidence. DFT often gives a metal weak moments that the real one lacks, so this one's may not be real."]}, "run_times": {"relaxation_and_ground_state": ["The learned potential PET-MAD, first guess at the structure, which DFT may not use (8 atoms): 14 s on 4 vCPUs (AMD EPYC).", "r²SCAN single point, 13 runs: from 9 s (8 atoms, 256 k-points, light settings) to 63 s (8 atoms, 484 k-points, spin-polarised) on 4 vCPUs (AMD EPYC), summing to 8.6 min.", "r²SCAN single point, 2 runs (16 atoms, spin-polarised): 20 s (242 k-points) and 22 s (128 k-points, light settings) on 16 vCPUs (AMD EPYC).", "r²SCAN relaxation (8 atoms, 256 k-points, spin-polarised, 5 steps): 22 s on 16 vCPUs (AMD EPYC).", "r²SCAN relaxation, 2 runs (8 atoms, 98 k-points, spin-polarised, 5 steps): 36 to 42 s each on 4 vCPUs (AMD EPYC).", "r²SCAN single point, 3 runs (16 atoms, 128 k-points, spin-polarised, light settings): 25 to 29 s each on 16 vCPUs (AMD EPYC), summing to 80 s.", "r²SCAN single point with band energies (16 atoms, 242 k-points, bands at 100 k-points, spin-polarised): 32 s on 16 vCPUs (AMD EPYC).", "Together these used 88 vCPU-minutes."]}}